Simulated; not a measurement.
{"material": "Al0.67Sc0.33N with In on 4.17% of the cation sites, stress-free", "wanted": "its permittivity, stiffness and piezoelectric constants", "series": ["Wurtzites with 2 In on cation sites, in a cell of 48 formula units, stress-free: the host changes", "Al0.67Sc0.33N with 2 X on cation sites, in a cell of 48 formula units, stress-free: the element X changes", "Al0.67Sc0.33N with n In on cation sites, in a cell of 48 formula units, stress-free: the number n changes"], "method": "Plane-wave PAW DFT in our DFT code, at 0 K, in a neutral periodic cell of 48 formula units, Al30Sc16In2N48, with a smooth cutoff centred at 570 eV (510 in HSE06). Structures were searched with the learned potential PET-MAD, and relaxed on the forces of r²SCAN+rVV10. The cations are in one fixed quasi-random arrangement. The cell's a and c are relaxed, and it keeps its hexagonal shape. Values in r²SCAN, PBEsol, LDA and HSE06 are each relaxed again in that functional, on its own lattice. Gaps are between the last filled and the first empty level on four k-points that include Γ, after a search for lower electronic states. Optical permittivities and Born charges are by perturbation theory, on k-points that our DFT code refines. The ions' harmonic response, the stiffness and the Berry phases are by finite differences on the k-point (¼, ¼, ¼), and in HSE06 on those four points.", "definitions": "Permittivities are relative and at fixed strain, stiffnesses are at fixed field, and piezoelectric constants are the proper ones. All are those of one domain, with no part from moving walls, hopping defects or a change of phase. Axis 3 is c, from a cation to the anion that it bonds along c, and the tensors are averaged about it. d33f = e33/C33 and e31f = e31 − e33·C13/C33 are a clamped film's, kt² = e33²/(e33² + ε₀·ε33·C33), and the sound speed is the longitudinal one at open circuit. The effective polar frequency is that at which one vibration with all the Born charges' strength would give the ions' part of the permittivity. The shifts are means along axis 3, for a field or a strain along it, and linearity is tested only there. Coordinations are Hoppe's effective ones.", "known_errors": ["Mean errors of r²SCAN+rVV10 against measurements at room temperature, with marks that were set beforehand: undoped wurtzites' stiffness, 5% on 15 values (mark 10%); undoped wurtzites' piezoelectric constants, 17% on 6 values (mark 20%); undoped wurtzites' static permittivity, 8% on 5 values (mark 15%); AlScN's stiffness, 5% on 14 values (mark 10%) and 8% on 6 changes with doping (mark 50%); AlScN's piezoelectric constants e, 10% on 11 values (mark 20%) and 22% on 2 changes with doping (mark 50%); AlScN's piezoelectric constants d, 13% on 7 values (mark 30%); d33 in wurtzite alloys other than AlScN, 57% on 4 values (mark 30%), which misses; their gain in d33, 37% on 6 changes with doping (mark 50%); AlN alloys' coupling, 36% on 7 values (mark 30%) and 65% on 2 changes with doping (mark 50%), which misses; AlN alloys' sound speed, 6% on 5 values (mark 7%) and 20% on 3 changes with doping (mark 50%); AlN alloys' static permittivity, 19% on 8 values (mark 20%); wurtzites' optical permittivity, 12% on 11 values (mark 10%) and 37% on 5 changes with doping (mark 50%), which misses.", "For AlN and its alloys alone, the sizes were off by these amounts: static permittivity −35 to +15% (9 values); constants e −13 to +24% (14 values); constants d −22 to +28% (9 values); coupling −4 to +94% (7 values); stiffness −16 to +14% (19 values); optical permittivity −6 to −3% (3 values).", "Most alloys' measured values are films' or resonators', and laboratories differ by up to about half, so that error may not all be the method's. Strained films, GaN's piezoelectric constants and hosts other than AlN, GaN and ZnO weren't checked against measurements.", "Against denser k-meshes, in three alloys, the semilocal permittivities, stiffnesses and e33 moved by 0.2% at most, and the shears' e by under 2%.", "In 8 polar cells VASP, along our DFT code's patterns of shifts, differed on average by 12.6% in the ions' part of ε33, 1.2% in e33 and 0.3% in C33.", "In 12 nitride alloys, the standard deviation between two or three quasi-random arrangements was 0 to 8% in e33, 1 to 12% in d33f and 0 to 5% in ε33."], "phases": {"wurtzite": {"static_permittivity_33": {"r²SCAN+rVV10": 13.03, "r²SCAN": 12.99, "PBEsol": 13.98, "LDA": 13.82, "HSE06": 12.82}, "static_permittivity_11": {"r²SCAN+rVV10": 9.55, "r²SCAN": 9.6, "PBEsol": 10.13, "LDA": 9.93, "HSE06": 9.35}, "optical_permittivity_33": {"r²SCAN+rVV10": 5.31, "r²SCAN": 5.29, "PBEsol": 5.82, "LDA": 5.76, "HSE06": 5.04}, "optical_permittivity_11": {"r²SCAN+rVV10": 5.05, "r²SCAN": 5.03, "PBEsol": 5.49, "LDA": 5.45, "HSE06": 4.81}, "e33_C_per_m2": {"r²SCAN+rVV10": 2.48, "r²SCAN": 2.37, "PBEsol": 2.61, "LDA": 2.79, "HSE06": 2.47}, "e31_C_per_m2": {"r²SCAN+rVV10": -0.74, "r²SCAN": -0.7, "PBEsol": -0.76, "LDA": -0.81, "HSE06": -0.72}, "e15_C_per_m2": {"r²SCAN+rVV10": -0.25, "r²SCAN": -0.24, "PBEsol": -0.26, "LDA": -0.27, "HSE06": -0.24}, "d33_pm_per_V": {"r²SCAN+rVV10": 22.7, "r²SCAN": 20.5, "PBEsol": 28.8, "LDA": 32.1, "HSE06": 22.2}, "d31_pm_per_V": {"r²SCAN+rVV10": -8.3, "r²SCAN": -7.5, "PBEsol": -10.4, "LDA": -11.5, "HSE06": -8.0}, "d15_pm_per_V": {"r²SCAN+rVV10": -2.5, "r²SCAN": -2.4, "PBEsol": -2.7, "LDA": -2.7, "HSE06": -2.4}, "d33f_pm_per_V": {"r²SCAN+rVV10": 12.03, "r²SCAN": 11.27, "PBEsol": 14.13, "LDA": 14.93, "HSE06": 11.95}, "e31f_C_per_m2": {"r²SCAN+rVV10": -2.34, "r²SCAN": -2.17, "PBEsol": -2.6, "LDA": -2.89, "HSE06": -2.3}, "thickness_coupling_kt2_percent": {"r²SCAN+rVV10": 20.6, "r²SCAN": 18.8, "PBEsol": 23.0, "LDA": 25.4, "HSE06": 20.6}, "C33_GPa": {"r²SCAN+rVV10": 206, "r²SCAN": 210, "PBEsol": 185, "LDA": 187, "HSE06": 207}, "C11_GPa": {"r²SCAN+rVV10": 305, "r²SCAN": 304, "PBEsol": 289, "LDA": 303, "HSE06": 308}, "C12_GPa": {"r²SCAN+rVV10": 150, "r²SCAN": 145, "PBEsol": 147, "LDA": 157, "HSE06": 148}, "C13_GPa": {"r²SCAN+rVV10": 133, "r²SCAN": 130, "PBEsol": 131, "LDA": 140, "HSE06": 132}, "C44_GPa": {"r²SCAN+rVV10": 99, "r²SCAN": 99, "PBEsol": 93, "LDA": 98, "HSE06": 101}, "sound_speed_along_c_km_per_s": {"r²SCAN+rVV10": 8.5, "r²SCAN": 8.51, "PBEsol": 8.17, "LDA": 8.24, "HSE06": 8.51}, "gap_eV": {"r²SCAN+rVV10": 3.72, "r²SCAN": 3.75, "PBEsol": 3.25, "LDA": 3.21, "HSE06": 4.57}, "lattice_constants_A": {"r²SCAN+rVV10": [3.278, 5.03], "r²SCAN": [3.28, 5.048], "PBEsol": [3.283, 5.014], "LDA": [3.26, 4.958], "HSE06": [3.278, 5.031]}, "what_explains_them_in_r²SCAN+rVV10": {"c_over_a": 1.534, "mean_u": 0.3944, "least_and_most_buckling_of_a_column_A": [0.34, 0.64], "volume_per_cation_site_A3": 23.4, "density_g_per_cm3": 3.594, "by_element": {"Al": {"coordination": 4.0, "bond_A": 1.909, "bader_charge_e": 2.49, "born_charge_11_33_e": [2.64, 2.75], "shift_against_N_pm_per_MV_per_cm": 0.26, "shift_against_N_pm_per_percent_of_strain": 1.01}, "Sc": {"coordination": 4.0, "bond_A": 2.076, "bader_charge_e": 1.88, "born_charge_11_33_e": [3.0, 3.26], "shift_against_N_pm_per_MV_per_cm": 0.45, "shift_against_N_pm_per_percent_of_strain": 2.33}, "In": {"coordination": 4.0, "bond_A": 2.133, "bader_charge_e": 1.52, "born_charge_11_33_e": [2.69, 3.0], "shift_against_N_pm_per_MV_per_cm": 0.38, "shift_against_N_pm_per_percent_of_strain": 1.58}, "N": {"coordination": 3.8, "bond_A": 1.954, "bader_charge_e": -2.25, "born_charge_11_33_e": [-2.76, -2.93]}}, "largest_shear_stress_that_the_held_shape_leaves_GPa": 0.3, "effective_polar_frequency_11_33_per_cm": [604, 488], "ions'_part_of_the_permittivity_33": {"linear": 7.72, "between fields of ±1 MV/cm": 7.71}, "with_the_ions_clamped": {"e33_C_per_m2": -0.53, "C33_GPa": 359}, "ions'_part_of_e33_C_per_m2": {"linear": 3.01, "between strains of ±0.5%": 3.02}}}}, "changes": {"from": "AlN with Sc on 33.3% of the cation sites, stress-free", "the wurtzite phase's static permittivity along c": {"r²SCAN+rVV10": 0.1, "r²SCAN": 0.1, "PBEsol": 0.07, "LDA": 0.06, "HSE06": 0.04, "methods_agree_on_the_sign": "too close to tell"}, "the wurtzite phase's e33, in C/m²": {"r²SCAN+rVV10": -0.04, "r²SCAN": -0.04, "PBEsol": -0.08, "LDA": -0.06, "HSE06": -0.06, "methods_agree_on_the_sign": "yes"}, "the wurtzite phase's d33 with its plane clamped, in pm/V": {"r²SCAN+rVV10": -0.03, "r²SCAN": -0.05, "PBEsol": -0.39, "LDA": -0.36, "HSE06": -0.22, "methods_agree_on_the_sign": "too close to tell"}, "the wurtzite phase's thickness coupling kt², in %": {"r²SCAN+rVV10": -0.4, "r²SCAN": -0.5, "PBEsol": -1.0, "LDA": -1.0, "HSE06": -0.8, "methods_agree_on_the_sign": "yes"}, "the wurtzite phase's C33, in GPa": {"r²SCAN+rVV10": -3, "r²SCAN": -3, "PBEsol": 0, "LDA": 0, "HSE06": -1, "methods_agree_on_the_sign": "too close to tell"}}, "r²SCAN+rVV10_structure_of_the_wurtzite_phase": {"cell_A": [[9.834, 0.0, 0.0], [0.0, 11.355, 0.0], [0.0, 0.0, 10.059]], "fractional_positions": {"Al": "0.9989 0.0104 0.0018; 0.1667 0.2434 0.0002; 0.9986 0.1596 0.2519; 0.9944 0.0059 0.5032; 0.1535 0.2529 0.5031; 0.9968 0.1648 0.7527; 0.1666 0.4120 0.7546; 0.1601 0.9283 0.2551; 0.9937 0.4949 0.5129; 0.9974 0.6704 0.7475; 0.1616 0.9236 0.7515; 0.3338 0.1695 0.2617; 0.5050 0.4090 0.2585; 0.5107 0.2486 0.4996; 0.3390 0.4948 0.0076; 0.5015 0.7475 0.9983; 0.5086 0.9207 0.2583; 0.5127 0.7519 0.5055; 0.5036 0.9131 0.7461; 0.8322 0.2429 0.0050; 0.6676 0.1607 0.2586; 0.6728 0.9978 0.5042; 0.8328 0.2443 0.5009; 0.6725 0.1586 0.7470; 0.6573 0.4995 0.0051; 0.8339 0.9253 0.2578; 0.6731 0.5036 0.5016; 0.8282 0.7525 0.5124; 0.6684 0.6718 0.7529; 0.8391 0.9229 0.7470", "Sc": "0.1631 0.4061 0.2414; 0.9980 0.4941 0.9835; 0.1641 0.7576 0.9903; 0.1615 0.7558 0.5019; 0.3341 0.9999 0.0052; 0.5031 0.2526 0.0008; 0.3364 0.9997 0.4839; 0.3304 0.1653 0.7344; 0.5029 0.4165 0.7415; 0.3393 0.6727 0.2406; 0.3320 0.4946 0.4875; 0.3370 0.6661 0.7479; 0.6694 0.9989 0.9954; 0.8274 0.4086 0.2455; 0.8310 0.7575 0.9859; 0.6661 0.6719 0.2463", "In": "0.9953 0.6727 0.2557; 0.8277 0.4084 0.7499", "N": "0.9970 0.0019 0.1933; 0.1660 0.2282 0.1906; 0.9960 0.1663 0.4416; 0.1456 0.4118 0.4470; 0.0014 0.0045 0.6914; 0.1465 0.2551 0.6917; 0.9987 0.1727 0.9435; 0.1828 0.4058 0.9494; 0.9960 0.4984 0.1863; 0.1698 0.7711 0.2001; 0.9835 0.6588 0.4703; 0.1485 0.9281 0.4409; 0.0117 0.5051 0.7060; 0.1568 0.7597 0.7117; 0.9977 0.6664 0.9342; 0.1549 0.9337 0.9394; 0.3378 0.0037 0.2249; 0.5024 0.2447 0.2116; 0.3307 0.1860 0.4552; 0.5194 0.4106 0.4493; 0.3339 0.9850 0.6944; 0.5174 0.2401 0.6886; 0.3272 0.1699 0.9413; 0.4989 0.4257 0.9469; 0.3456 0.4888 0.2033; 0.5032 0.7698 0.1846; 0.3473 0.6764 0.4540; 0.5204 0.9103 0.4455; 0.3202 0.4915 0.6919; 0.5152 0.7546 0.6926; 0.3416 0.6578 0.9621; 0.4994 0.9031 0.9336; 0.6679 0.0023 0.2051; 0.8323 0.2302 0.1939; 0.6700 0.1612 0.4471; 0.8323 0.4120 0.4604; 0.6691 0.9964 0.6960; 0.8340 0.2297 0.6875; 0.6770 0.1698 0.9345; 0.8130 0.4058 0.9664; 0.6521 0.4954 0.1929; 0.8283 0.7727 0.1909; 0.6718 0.6680 0.4530; 0.8360 0.9171 0.4507; 0.6665 0.5184 0.6872; 0.8327 0.7559 0.7049; 0.6560 0.6590 0.9443; 0.8486 0.9313 0.9325"}}, "run_times": ["one phase's search with PET-MAD, and its r²SCAN+rVV10 relaxations in our DFT code, 2 runs (96 atoms): 112 to 181 s each on 8 vCPUs (AMD EPYC).", "r²SCAN+rVV10 relaxations and responses to fields and strains, for 1 phase, in our DFT code (96 atoms): 83 s on one H200.", "the phases relaxed again in r²SCAN, in our DFT code, with steps from PET-MAD (96 atoms): 56 s on 8 vCPUs (AMD EPYC).", "r²SCAN relaxations and responses to fields and strains, for 1 phase, in our DFT code (96 atoms): 50 s on one H200.", "the phases relaxed again in PBEsol, in our DFT code, with steps from PET-MAD (96 atoms): 64 s on 8 vCPUs (AMD EPYC).", "PBEsol relaxations and responses to fields and strains, for 1 phase, in our DFT code (96 atoms): 38 s on one H200.", "the phases relaxed again in LDA, in our DFT code, with steps from PET-MAD (96 atoms): 52 s on 8 vCPUs (AMD EPYC).", "LDA relaxations and responses to fields and strains, for 1 phase, in our DFT code (96 atoms): 32 s on one H200.", "HSE06 relaxations and responses to fields and strains, for 1 phase, in our DFT code (96 atoms): 144 s on one H200."]}